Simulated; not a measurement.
{"formula": "K3VO2(SO4)2", "space_group": "P2_1", "property": "electronic permittivity and Born charges", "method": {"name": "HSE06 perturbation theory, with the ions held, on the structure from r²SCAN", "program": "dft", "known_error": "In our tests of HSE06 on 19 crystals without moments, the electronic permittivity was typically 2% from the measured one, and at worst 35% too low."}, "notes": ["The indices and the reflectance, at normal incidence, hold well below the gap and above the vibrations, and the polarisability is by Clausius and Mossotti's relation. A single permittivity is a mean over directions, and the single index and the reflectance follow from the mean electronic permittivity. The principal indices are listed lowest first, and the birefringence is their spread.", "Tensors have x along a and y in the plane of a and b, and a Born tensor is that of the atom at its site's listed position, with a row for each direction of the field. An element's sites are numbered in the structure's order.", "The structure's stability wasn't tested in HSE06.", "The remaining notes are on the crystal's structure and ground state.", "In a chromate or an alkali metal's vanadate, the gap in r²SCAN can be too wide, as four were by 15 to 23% in our tests."], "values": {"electronic_permittivity": 2.28, "refractive_index": 1.51, "principal_refractive_indices": [1.496, 1.499, 1.535], "birefringence": 0.039, "reflectance_below_the_gap": 0.041, "electronic_polarisability_Å3_per_formula_unit": 18.4, "electronic_permittivity_tensor": [[2.35, 0, -0.01], [0, 2.24, 0], [-0.01, 0, 2.25]], "born_charges_e": [{"site": "K1", "mean": 1.28, "tensor": [[1.24, -0.08, 0.04], [0, 1.34, -0.02], [-0.13, -0.03, 1.25]]}, {"site": "K2", "mean": 1.2, "tensor": [[1.29, 0.03, -0.1], [0.05, 1.17, 0], [0.03, 0.05, 1.15]]}, {"site": "K3", "mean": 1.23, "tensor": [[1.18, 0.01, 0.12], [0.02, 1.25, 0.18], [0.09, 0.15, 1.28]]}, {"site": "V", "mean": 3.19, "tensor": [[3.8, 0.09, 0.1], [0.17, 2.96, 0.05], [0.21, 0.16, 2.8]]}, {"site": "S1", "mean": 3.2, "tensor": [[3.59, 0.34, -0.36], [0.49, 2.43, 0.02], [-0.63, 0.25, 3.57]]}, {"site": "S2", "mean": 3.22, "tensor": [[3.36, 0.39, -0.05], [0.48, 3.54, 0.77], [-0.17, 0.3, 2.75]]}, {"site": "O1", "mean": -1.35, "tensor": [[-1.39, 0.04, 0.4], [-0.06, -1.41, 0.31], [0.39, 0.29, -1.26]]}, {"site": "O2", "mean": -1.25, "tensor": [[-1.32, -0.17, -0.84], [-0.2, -0.62, -0.18], [-0.83, -0.17, -1.82]]}, {"site": "O3", "mean": -1.28, "tensor": [[-0.95, -0.07, 0.09], [-0.12, -0.77, -0.16], [0.02, -0.28, -2.11]]}, {"site": "O4", "mean": -1.32, "tensor": [[-1.92, 0.57, -0.2], [0.46, -1.05, 0.06], [0.04, 0.02, -0.98]]}, {"site": "O5", "mean": -1.41, "tensor": [[-1.67, 0.15, 0.71], [0.07, -1.14, 0.14], [0.75, 0.06, -1.42]]}, {"site": "O6", "mean": -1.47, "tensor": [[-1.12, -0.62, -0.36], [-0.7, -1.95, -0.41], [-0.35, -0.29, -1.35]]}, {"site": "O7", "mean": -1.32, "tensor": [[-2.0, 0.29, 0.31], [0.46, -1.07, 0.04], [0.2, 0.05, -0.88]]}, {"site": "O8", "mean": -1.32, "tensor": [[-1.17, 0.26, 0.11], [0.41, -1.75, -0.45], [0.23, -0.38, -1.03]]}, {"site": "O9", "mean": -1.28, "tensor": [[-1.91, 0.75, 0.17], [0.69, -1.3, -0.09], [0.18, -0.1, -0.63]]}, {"site": "O10", "mean": -1.32, "tensor": [[-1.0, -0.29, -0.14], [-0.27, -1.63, 0.15], [-0.04, 0.25, -1.33]]}]}, "structure": {"cell": {"a": 7.369, "b": 7.23, "c": 10.007, "beta": 104.27}, "sites": [["K", "2a", 0.0128, 0, 0.2333], ["K", "2a", 0.2856, 0.5651, 0.4508], ["K", "2a", 0.4157, 0.2628, 0.0901], ["V", "2a", 0.2497, -0.0112, 0.6462], ["S", "2a", 0.0525, 0.9662, 0.8452], ["S", "2a", 0.4642, 0.2995, 0.7537], ["O", "2a", 0.0572, 0.1334, 0.7586], ["O", "2a", 0.0788, 0.9517, 0.5121], ["O", "2a", 0.1198, 0.0033, 0.9912], ["O", "2a", 0.1294, 0.3751, 0.1923], ["O", "2a", 0.1938, 0.8403, 0.7964], ["O", "2a", 0.3268, 0.2379, 0.6162], ["O", "2a", 0.3611, 0.8499, 0.2794], ["O", "2a", 0.3783, 0.4535, 0.81], ["O", "2a", 0.4224, 0.8598, 0.6267], ["O", "2a", 0.4768, 0.1321, 0.8406]], "relaxed_in": "r²SCAN", "starting_structure": "a calculated one from the Materials Project"}, "ground_state": {"method": "r²SCAN", "program": "dft", "energy_above_hull_meV_per_atom": 7, "magnetic_order": "none"}, "run_times": {"this_property": ["HSE06 single point (32 atoms, 6 k-points): 23 s on 16 vCPUs (AMD EPYC).", "HSE06 DFPT permittivity and Born charges with their ground state (32 atoms, 6 k-points, further k-points of its own for the field's response): 1.7 min on 16 vCPUs (AMD EPYC).", "Together these used 33 vCPU-minutes."]}}